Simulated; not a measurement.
{"formula": "AlF3", "space_group": "Cmcm", "property": "point defect", "of": {"defect": "interstitial Al"}, "method": {"name": "DD-RSH-CAM supercell at one k-point, with the atoms held where r²SCAN left them after a search in PBEsol, and corrected for its size", "program": "VASP 6.6.1, with our DFT code for the band gap and the permittivities, and pydefect 0.10.1 for the correction", "known_error": "This sort of defect wasn't checked systematically, but donors' levels deeper than 0.1 eV were 0.4 eV from measured ones on average, and anion vacancies' 0.2 eV."}, "notes": ["Charges from +3 to −1 were calculated, in a supercell of 72 atoms whose images lie 9.9 Å apart. There, at one mean-value k-point, away from Γ, VASP relaxed 15 defect structures with PBEsol, and then, with r²SCAN, the best at each charge that the defect held. A relaxation stops, often at its first step in the second functional, once it is predicted to gain under 4 meV more in the first or 8 meV in the second, and that gain is counted. One that runs out of steps may have up to 50 meV left. The size correction (after Kumagai and Oba) uses a static permittivity of 4.1 to 4.3 by axis.", "Each charge's spin was chosen in PBEsol, at a k-point that splits degenerate levels, so a higher one may be the true one. Only its likeliest places were calculated, so a lower one may have been missed. Only the nearest neighbours are listed, so longer bonds may be left out.", "In our tests on seven alkali halides, DD-RSH-CAM's gap was within 0.45 eV of the measured one in five, and 0.8 and 1.3 eV too wide in the two fluorides. So this gap may be too wide, and levels may lie nearer one edge or both than is given.", "The remaining notes are on the crystal's structure and ground state.", "A real form can lie above another if it is made at high pressure or temperature. DFT can also misrank two forms, as r²SCAN puts rutile above anatase, and hcp Co above bcc.", "The gap of a halide in r²SCAN is typically 25 to 35% too narrow, by our tests."], "caution": "Some of these results are doubtful; see the notes after them.", "structure": {"cell": {"a": 6.927, "b": 11.936, "c": 7.083}, "sites": [["Al", "4a", 0, 0, 0], ["Al", "8d", 0.25, 0.25, 0], ["F", "4c", 0, 0.0274, 0.25], ["F", "8f", 0, 0.2861, 0.0355], ["F", "8g", 0.2223, 0.7269, 0.25], ["F", "16h", 0.1841, 0.1051, 0.5313]], "relaxed_in": "r²SCAN", "starting_structure": "a measured one from the Crystallography Open Database"}, "values": {"host_band_gap_eV": 15.64, "stable_charges": [3, 1, 0, -1], "transition_levels": [{"charges": "+3/+1", "above_valence_band_eV": 8.16, "below_conduction_band_eV": 7.48}, {"charges": "+1/0", "above_valence_band_eV": 12.27, "below_conduction_band_eV": 3.37}, {"charges": "0/-1", "above_valence_band_eV": 14.48, "below_conduction_band_eV": 1.16}]}, "ground_state": {"method": "r²SCAN", "program": "our DFT code", "energy_above_hull_meV_per_atom": 8, "magnetic_order": "none"}, "notes_on_the_results": {"notes": ["VASP then ran DD-RSH-CAM on five of the defect's structures and on the perfect cell, with the atoms held. Those are the states that were stable in r²SCAN or might become so, and the hybrid hasn't tested any other charge. The valence-band top is the perfect cell's highest level, moved by r²SCAN's step from its k-point to the true top, and the gap of 15.6 eV is DD-RSH-CAM's by our DFT code. DD-RSH-CAM's share of exact exchange falls from 100% at short range to 56% at long range, which is the inverse of the crystal's electronic permittivity, and is half way between at 0.3 Å.", "As the Fermi level rises through the gap, the defect's charge goes from +3 to +1, then 0, then −1. (+3/+1) lies 8.16 eV above the valence-band top and 7.48 eV below the conduction-band bottom. It takes more than one electron at once (negative U), and there the charge +2 lies 0.49 eV higher. (+1/0) lies 12.27 eV above the valence-band top and 3.37 eV below the conduction-band bottom. (0/−1) lies 14.48 eV above the valence-band top and 1.16 eV below the conduction-band bottom.", "Counting from the valence-band top, the study from r²SCAN's energies, in HSE06's gap of 10.3 eV, has (+3/+1) at 4.49 eV; (+1/0) at 8.49 eV. That puts (+3/+1) 5.77 eV and (+1/0) 1.77 eV below HSE06's conduction-band bottom.", "At a charge of +3, it has 5 F at 1.62 to 1.97 Å, and one F atom has moved 2.7 Å towards it. At a charge of +1, it has 15 F at 2.85 to 3.44 Å. At a charge of 0, with one unpaired electron and 78% of the atoms' spin on one Al, it has 16 F at 2.97 to 3.48 Å. At a charge of −1, with two unpaired electrons and 60% of the atoms' spin on one Al, it has 16 F at 3.04 to 3.53 Å.", "At a charge of +3, DD-RSH-CAM leaves a force of 1.0 eV/Å, net of any in the perfect cell, on an atom, so that state might gain up to some tenths of an eV by relaxing.", "The remaining notes are on the crystal's structure and ground state.", "The crystal lies 8 meV per atom above another structure of this formula, a measured one (COD 1000467) in space group R-3c."]}, "run_times": {"this_property": ["Our DFT code, r²SCAN DFPT permittivity and Born charges with their ground state (24 atoms, 36 k-points, further k-points of its own for the field's response): 9 s on 16 vCPUs (AMD EPYC).", "Our DFT code, RPA@r²SCAN dielectric matrix at one q-point with its ground state (24 atoms, 4 k-points, 1,221 empty bands, 150 eV screening cutoff): 48 s on 16 vCPUs (AMD EPYC).", "Our DFT code, DD-RSH-CAM single point (24 atoms, 3×3×3 k-mesh): 32 s on 16 vCPUs (AMD EPYC).", "Our DFT code, DD-RSH-CAM's screened stand-in single point with band energies (24 atoms, 3×3×3 k-mesh, bands at 1 k-point): 69 s on 16 vCPUs (AMD EPYC).", "Our DFT code, r²SCAN single point (24 atoms, 36 k-points): 9 s on 4 vCPUs (AMD EPYC).", "Our DFT code, HSE06 single point with band energies (24 atoms, 3×3×3 k-mesh, bands at 1 k-point): 30 s on 16 vCPUs (AMD EPYC).", "Our DFT code, r²SCAN single point with band energies (24 atoms, 84 k-points, bands at 4 k-points): 16 s on 4 vCPUs (AMD EPYC).", "Our DFT code, r²SCAN DFPT Γ-point phonons, permittivity and Born charges with their ground state (24 atoms, 36 k-points, further k-points of its own for the field's response): 34 s on 16 vCPUs (AMD EPYC).", "pydefect, finite-size charge corrections, 22 runs: 2 to 5 s each on 4 vCPUs (AMD EPYC), summing to 71 s.", "Its runs, timed or not, include those on the perfect crystal, and the semilocal search for the defect's structures."]}}